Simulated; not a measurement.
{"formula": "Sc3CoRu2Sn3", "space_group": "P-62m", "property": "magnetocrystalline anisotropy and orbital moments", "method": {"name": "r²SCAN with spin–orbit coupling, in the projected form, by second variation, summed by tetrahedra", "program": "dft", "known_error": "On 20 ferromagnetic metals in our tests, given their measured structures and orders, it had the measured easy direction for 16 and the anisotropy constant within a factor of two for 10, but another order can reverse its sign. r²SCAN has no unique form for spins that can tilt. On 60 random magnets with small cells, in the DFT code but with smearing, older PAW data and coarser k-meshes, the spin–orbit part in its multicollinear form, which we trust less, differed from the projected form's by a median of 21%, and had the other sign for 6. In the projected form, second variation came within 10% of self-consistent runs for 56 of the 58 of those that had both."}, "notes": ["The anisotropy is for 0 K, and includes the dipolar energy. We haven't tested the orbital moments against measurements.", "The remaining notes are on the crystal's structure and ground state.", "r²SCAN puts the magnetic metals Cr, Fe and Co too low in energy beside many of their compounds, so one that has been made can seem unstable, most of all where that element is among its competing phases.", "r²SCAN can give a metal moments that are too large, or that the real one lacks, and can choose the wrong order."], "values": {"anisotropy_constant_MJ_per_m3": 0.25, "anisotropy_energy_meV_per_magnetic_atom": 0.25, "easy_axis": "c", "direction_is_clear_of_the_k_point_error": true, "spin_magnetisation_T": 0.07, "orbital_moments_μB": {"spins along c": {"Co": 0.045, "Ru": 0.003}, "spins along a": {"Co": 0.068, "Ru": 0.001}}}, "structure": {"cell": {"a": 7.478, "c": 3.363}, "sites": [["Sc", "3f", 0.3932, 0, 0], ["Co", "1a", 0, 0, 0], ["Ru", "2d", "1/3", "2/3", 0.5], ["Sn", "3g", 0.7309, 0, 0.5]], "relaxed_in": "r²SCAN", "starting_structure": "a calculated one from the Alexandria database"}, "ground_state": {"method": "r²SCAN", "program": "dft", "energy_above_hull_meV_per_atom": 70, "magnetic_order": "ferromagnetic"}, "notes_on_the_results": {"notes": ["Spin–orbit coupling is added to the collinear state by second variation. In r²SCAN the spin moments within atomic spheres are Co 0.97, Ru 0.04 μB.", "The easy axis is c. Spins at right angles to it, along a, cost 0.251 meV per magnetic atom more, so K = 0.247 MJ/m³, to within about 0.051 from the k-points and how they are summed.", "In meV per magnetic atom, the energy along a less that along c is made of +0.279 from spin–orbit coupling in second variation with smearing, −0.031 from removing the smearing and +0.003 from the dipolar fields between the atoms (without a sample's shape). Half the change in each element's spin–orbit energy is Sc −0.008, Co +0.231, Ru +0.029, Sn +0.013. That splits what two elements cause together equally between them, and would add up to the first part if second order were exact.", "Orbital moments are means over a site's atoms, projected on orthogonalised (Löwdin) atomic orbitals, in second variation, and positive where parallel to the atom's spin.", "The anisotropy field 2|K|/M would be 8.3 T and the hardness 7.43, but no field, magnetic hardness or energy product is given as a value where μ₀M is under 0.2 T.", "The dipolar part is summed over the spin density of the run without spin–orbit coupling. It leaves out each atom's field on itself, taking an atom to be all the points that lie nearest to it. With touching spheres as the atoms, it would be +0.004 meV per magnetic atom, in place of +0.003.", "In its projected form, r²SCAN sees the spin density only along the direction that is being tested, so a tilt of the spins away from that direction has no exchange field.", "The finest k-mesh has 2,200 points. The directions' energies are summed on it by tetrahedra, which have no smearing but converge more slowly with the k-mesh. The density, the spin and orbital moments and the elements' shares have a Gaussian smearing of 0.1 eV. The PAW data and the cutoff, of 561 eV, are the defaults of the DFT code."]}, "run_times": {"this_property": ["r²SCAN single point (9 atoms, 275 k-points, spin-polarised): 57 s on 4 vCPUs (Intel Xeon).", "NumPy and SciPy, dipolar sum over the spin density: 12 s on 4 vCPUs (Intel Xeon).", "r²SCAN single point with force-theorem magnetic anisotropy, continued from the converged state (9 atoms, 275 k-points, 2,200-point k-mesh for the non-self-consistent bands, spin-polarised): 9.2 min on 4 vCPUs (Intel Xeon).", "Together these used 41 vCPU-minutes."]}}